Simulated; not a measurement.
{"step": "Mo((CH3)3CN)2(N(CH3)2)2* → Mo(CH3C(CH2)(CH3)N)((CH3)3CN)(N(CH3)2)2* + H*", "face": "β-Mo₂N(001)", "about": "Part of a network of reactions for the thermal atomic layer deposition of Mo2N on itself. The slab was cut from the crystal at rev-vdW-DF2's lattice (a = 4.244, c = 7.987 Å), and is 10.3 Å thick, with its lowest 67% of atoms held and Mo and N outermost. In rev-vdW-DF2 it had the lowest surface energy of 12 endings with the film's own formula, of 8 low-index faces that aren't polar, each in its smallest cell. In rev-vdW-DF2's tests of this slab with Cl, CO and an adatom, a finer k-mesh than the energies' moved an energy of adsorption by up to 0.03 eV (1.3%), a wider cell (where the site was the same) by 0.01 eV (0.4%), and more held layers by 0.01 eV (0.6%), where the percentages are of those energies' mean size. In rev-vdW-DF2 3.5% of the bulk crystal's phonon modes are imaginary, down to 125i cm⁻¹, so it may distort, though this slab didn't. By that functional's static energies this ending would take up more N wherever the film is stable, so a lone fragment here binds to a face that would probably be partly covered. Vibrations are taken on a rigid slab, so by the reduced mass the stretch of a bond to one of its N, other than H's, can be a quarter or more too low. The film is taken to be this form of the crystal, though it may grow in another, or be amorphous.", "method": "Plane-wave PAW DFT in our DFT code. rev-vdW-DF2 made the structures and vibrations, from starts that learned potentials proposed, and r²SCAN+rVV10, optB88-vdW and RPBE are single points on those structures. optB88-vdW is close kin to rev-vdW-DF2, so their agreement shows little, and RPBE has no dispersion, so it binds large fragments too weakly. A star marks what is adsorbed. Each fragment is alone in its cell on a clean face, where a film that grows is crowded and rough. Energies are electronic, with no zero-point energy unless they say so. The slab is Mo108N54, with its lowest 108 atoms held, in a cell of 1.62 nm² by 27.5 Å, with a dipole correction. Its k-mesh is 2×2 shifted for structures and 2×2 shifted for energies, which are extrapolated from a Gaussian smearing of 0.2 eV. Each energy had a search for lower electronic states. rev-vdW-DF2's also tested for a magnet, and the other methods have spin only where it found one. Wavenumbers are with the slab held still, so by the reduced mass the stretch of a bond to one of its atoms is too low, by up to about half where that atom is much the lighter. Reactants and products are each at their lowest found, and apart, from runs that aren't among those timed here. For a metal complex that any cycle doses, a whole silane, H2, O2, O3 and N2O, that is only among the forms in which it lands from the gas. Free molecules and solids were relaxed in rev-vdW-DF2 too, in cells and meshes of their own, and each method has one cutoff for them and the slab. Atoms count as bonded within 1.22 times the sum of their covalent radii plus 0.1 Å, and hollows of different stacking aren't told apart.", "search": "The learned potential PET-MAD began 18 scans and 40 guesses with the bonds half made, and refined the lowest, which it also tried at 24 other places. Another learned potential climbed from 32 copies of the lowest tops. DFT tried 1 of the lowest paths, and a lower one may exist. Moves between sites and conformers are taken to be faster than the step. One calculator jumped between all these structures, which is the likely cause of any warning on its trajectory's energy.", "known_errors": ["Against 15 barriers of small molecules on Ru, Rh, Ir and NiAl, derived from measurements (three are those of functionals that match molecular beams, one of them RPBE), the mean absolute error was 0.41 eV (46% of the mean size) in rev-vdW-DF2, 0.50 (55%) in r²SCAN+rVV10, 0.35 (39%) in optB88-vdW and 0.16 (18%) in RPBE. On average rev-vdW-DF2 put the 7 from the gas 0.56 eV (77%) too low, the 5 splittings on the surface 0.29 eV (31%) too low and the 3 recombinations 0.28 eV (22%) too high. In rev-vdW-DF2, 29 differences between them of over 0.2 eV (0.87 on average) were 58% off, and 86% had the right sign. So rev-vdW-DF2 missed our pass mark (0.2 eV and 25%, with differences under 50% off and 85% right in sign). RPBE met it. Trends between faces are barely tested. No measured case had a halogen, a precursor or a large ligand, or was on Mo or a silicide.", "In all 26 whole reactions that were checked against tabulated enthalpies (of metal halides, carbonyls and RuO₄), all four methods put the way from the gaseous precursor to the film too far uphill, by a mean 1.6 to 1.9 eV a molecule (47% to 57% of the mean size). Their spread doesn't show this error, and how it's shared among the steps is unknown.", "A random 162 steps were searched again on PET-MAD alone, about three times as hard and from another seed. In rev-vdW-DF2 its top was over 0.1 eV lower (about 14% of a typical barrier) in 24, and that much higher in 11. Only 10 of the lower ones were converged saddles that lead to the products, and those were at most 0.5 eV lower.", "As a test of the program alone, VASP made r²SCAN+rVV10 single points on the same structures for 1099 steps of smaller fragments without spin. Its barriers differed from our DFT code's by a mean 0.004 eV (0.6% of their mean size), and by at most 0.03."], "outcome": "The top is a saddle that was converged on DFT's forces, with a negative curvature along its mode. DFT relaxations from its two sides gave the structures before and after it. Those could stop at 0.05 eV/Å, so either may be a shelf and no true minimum.", "top_above_the_reactants_eV": {"rev-vdW-DF2": 0.73, "r²SCAN+rVV10": 0.77, "optB88-vdW": 0.82, "RPBE": 0.96, "range": "0.23 eV, 28% of their mean size (0.09 eV without RPBE)"}, "top_above_the_free_molecule_eV": {"rev-vdW-DF2": -4.73, "r²SCAN+rVV10": -5.46, "optB88-vdW": -4.77, "RPBE": 0.1, "range": "5.56 eV, 148% of their mean size (0.73 eV without RPBE)", "signs": "differ, but only by RPBE's"}, "reaction_energy_eV": {"rev-vdW-DF2": -0.19, "r²SCAN+rVV10": -0.18, "optB88-vdW": -0.13, "RPBE": 0.02, "range": "0.21 eV, 162% of their mean size (0.06 eV without RPBE)", "signs": "too near zero to tell"}, "rates": {"about": "By transition-state theory, at kT/h over the highest in free energy of the top and the two sides, with no tunnelling, diffusion or count of equivalent paths. Where two fragments meet, a constant is per site, and is to be multiplied by both coverages. The adsorbate's atoms vibrate harmonically on a rigid slab, with imaginary modes and those under 50 cm⁻¹ raised to that, which understates the entropy of what is loosely bound.", "°C": [200, 300, 400], "forward": {"rev-vdW-DF2_zero_point_change_to_the_top_eV": -0.16, "rev-vdW-DF2_prefactor_over_the_top_at_300_°C_per_s": "7.0e+11", "log10_rate_constant_per_s": {"rev-vdW-DF2": [5.7, 6.8, 7.6], "r²SCAN+rVV10": [5.2, 6.4, 7.2], "optB88-vdW": [4.8, 6.0, 6.9], "RPBE": [3.2, 4.7, 5.8], "range": [2.5, 2.1, 1.8], "range_without_RPBE": [0.9, 0.8, 0.7]}}, "backward": {"rev-vdW-DF2_zero_point_change_to_the_top_eV": 0.04, "rev-vdW-DF2_prefactor_over_the_top_at_300_°C_per_s": "3.4e+12", "log10_rate_constant_per_s": {"rev-vdW-DF2": [2.3, 4.1, 5.4], "r²SCAN+rVV10": [1.9, 3.8, 5.1], "optB88-vdW": [2.0, 3.8, 5.1], "RPBE": [2.0, 3.8, 5.1], "range": [0.4, 0.3, 0.3], "range_without_RPBE": [0.4, 0.3, 0.3]}}, "from_the_gas": {"about": "Of an ideal gas that is trapped at every collision, and then either leaves or takes this step, on 15 sites a nm².", "collisions_per_site_and_s_at_10_Pa": [4500.0, 4100.0, 3700.0], "log10_chance_per_collision": {"rev-vdW-DF2": [0.0, 0.0, 0.0], "r²SCAN+rVV10": [0.0, 0.0, 0.0], "optB88-vdW": [0.0, 0.0, 0.0], "RPBE": [-12.6, -12.7, -12.6], "range": [12.6, 12.7, 12.6], "range_without_RPBE": [0.0, 0.0, 0.0]}}}, "in_rev-vdW-DF2": {"apart": {"Mo((CH3)3CN)2(N(CH3)2)2*": "Mo to 4 Mo; N to 1 Mo (×4)", "Mo(CH3C(CH2)(CH3)N)((CH3)3CN)(N(CH3)2)2*": "Mo to 4 Mo; C to 1 Mo; N to 1 Mo (×4)", "H*": "H to 4 Mo"}, "along_the_path": {"before": {"eV_against_the_top_on_the_structures_mesh": -0.74, "parting_C16–H19_Å": 1.11, "bonded": "Mo to 4 Mo; N to 1 Mo (×4)"}, "top": {"eV_against_the_top_on_the_structures_mesh": 0.0, "parting_C16–H19_Å": 1.55, "bonded": "Mo to 4 Mo; N to 1 Mo (×4); C to 1 Mo; H to 2 Mo"}, "after": {"eV_against_the_top_on_the_structures_mesh": -0.67, "parting_C16–H19_Å": 2.71, "bonded": "Mo to 4 Mo; N to 1 Mo (×4); C to 1 Mo; H to 4 Mo"}}, "at_the_top": {"bonds_to_the_slab_Å": {"Mo1–Mo(s)": [2.75, 2.78, 2.88, 2.95], "N15–Mo(s)": [2.02], "C16–Mo(s)": [2.42], "H19–Mo(s)": [1.81, 2.13], "N29–Mo(s)": [2.02], "N34–Mo(s)": [2.19], "N43–Mo(s)": [2.2]}, "own_bonds_Å": {"C2–C6": 1.55, "C6–C7": 1.55, "C6–C11": 1.54, "Mo1–N15": 2.0, "C6–N15": 1.48, "C16–C20": 1.56, "C20–C21": 1.55, "C20–C25": 1.54, "Mo1–N29": 2.0, "C20–N29": 1.48, "Mo1–N34": 2.2, "C30–N34": 1.47, "N34–C35": 1.47, "Mo1–N43": 2.25, "C39–N43": 1.46, "N43–C44": 1.46}, "bader_charge_e": -1.69, "bader_charges_e": {"Mo1": 1.33, "C2": 0.02, "C6": 0.36, "C7": -0.0, "C11": 0.02, "N15": -1.13, "C16": -0.22, "C20": 0.36, "C21": 0.02, "C25": 0.02, "N29": -1.12, "C30": 0.3, "N34": -1.08, "C35": 0.3, "C39": 0.3, "N43": -1.07, "C44": 0.3}, "work_function_eV": {"clean": 4.16, "with_it": 3.28}, "d_band_centre_of_the_bonded_atoms_when_clean_eV": -0.31, "largest_move_of_a_slab_atom_Å": 0.19, "wavenumbers_cm-1": "1012i 63 82 87 92 118 126 142 159 174 177 184 194 198 200 204 212 219 231 244 253 264 270 276 278 283 291 299 308 319 342 357 363 367 369 385 409 414 433 443 464 512 518 522 528 537 541 568 583 630 744 762 803 863 870 875 877 900 916 929 934 949 958 981 999 1002 1008 1009 1039 1051 1063 1085 1113 1117 1121 1127 1134 1137 1160 1170 1180 1190 1192 1293 1306 1313 1329 1345 1349 1355 1360 1379 1386 1391 1402 1404 1413 1415 1417 1421 1424 1433 1434 1436 1439 1439 1444 1445 1450 1458 1472 1583 2636 2652 2778 2798 2821 2832 2833 2884 2885 2887 2890 2932 2937 2942 2965 2967 2978 2981 2990 2995 3018 3036 3056 3057 3062 3141 3151 3168 3174", "structure_Å": "Mo1 0.00 0.00 1.78; C2 1.25 3.89 3.06; H3 1.53 4.25 2.04; H4 2.10 3.36 3.49; H5 1.08 4.79 3.67; C6 -0.04 3.04 2.99; C7 -1.17 4.07 2.76; H8 -1.00 4.56 1.77; H9 -1.11 4.87 3.51; H10 -2.18 3.66 2.81; C11 -0.24 2.35 4.36; H12 -0.25 3.09 5.17; H13 -1.19 1.80 4.38; H14 0.58 1.65 4.55; N15 0.02 2.00 1.93; C16 -1.39 -4.12 2.12; H17 -2.40 -3.73 2.29; H18 -1.36 -5.10 2.63; H19 -0.57 -4.64 0.91; C20 -0.29 -3.19 2.73; C21 1.00 -4.04 2.88; H22 0.76 -5.02 3.32; H23 1.48 -4.24 1.90; H24 1.74 -3.55 3.52; C25 -0.67 -2.77 4.16; H26 -1.62 -2.23 4.18; H27 -0.77 -3.65 4.81; H28 0.11 -2.12 4.58; N29 -0.06 -2.00 1.89; C30 2.89 1.09 2.59; H31 3.98 1.01 2.41; H32 2.52 2.03 2.17; H33 2.74 1.10 3.69; N34 2.19 -0.05 1.98; C35 2.80 -1.24 2.59; H36 2.36 -2.14 2.18; H37 2.66 -1.22 3.69; H38 3.90 -1.24 2.40; C39 -2.96 1.22 2.38; H40 -4.01 1.23 1.96; H41 -2.44 2.12 2.08; H42 -3.08 1.21 3.48; N43 -2.25 0.04 1.90; C44 -3.03 -1.10 2.39; H45 -4.06 -1.08 1.92; H46 -2.53 -2.03 2.15; H47 -3.20 -1.03 3.48; Mo(s) -2.00 0.03 -0.28; Mo(s) 2.17 0.01 -0.21; Mo(s) 0.11 2.05 -0.09; Mo(s) 0.08 -1.98 -0.12; Mo(s) -1.90 -4.22 -0.24; Mo(s) 0.11 -6.26 -0.30"}}, "notes": ["Whatever has over nine atoms other than H is in a wider cell than the rest. Each energy is taken against its own cell's clean slab."], "doubts": ["Some of these results are doubtful; see the notes after them."], "notes_on_the_results": {"doubts": ["The top had the program's warning on its electronic state: density in vacuum."]}, "run_times": ["a search for a fragment's poses with the learned potential PET-MAD (209 atoms): 6,008 s on 16 vCPUs (Intel Xeon).", "a search for a step's saddles with the learned potential PET-MAD (209 atoms): 4,233 s on 16 vCPUs (AMD EPYC).", "rev-vdW-DF2 search for a saddle and its ends in our DFT code, with the learned potential PET-MAD choosing the steps (209 atoms): 2,370 s on 16 vCPUs (Intel Xeon).", "rev-vdW-DF2 relaxation of a slab in our DFT code (162 atoms): 446 s on 16 vCPUs (Intel Xeon).", "rev-vdW-DF2 single point on a slab in our DFT code, with a search for lower electronic states, 3 runs (162 to 209 atoms): 73 to 807 s each on 16 vCPUs (AMD EPYC, Intel Xeon).", "r²SCAN+rVV10 single point on a slab in our DFT code, with a search for lower electronic states, 2 runs (162 to 209 atoms): 229 to 250 s each on 16 vCPUs (AMD EPYC).", "optB88-vdW single point on a slab in our DFT code, with a search for lower electronic states, 2 runs (162 to 209 atoms): 88 to 262 s each on 16 vCPUs (Intel Xeon).", "RPBE single point on a slab in our DFT code, with a search for lower electronic states, 2 runs (162 to 209 atoms): 68 to 84 s each on 16 vCPUs (AMD EPYC).", "searches for saddles and their ends with a learned potential, and not DFT (209 atoms): 27 s on one shared H100.", "rev-vdW-DF2 force constants of an adsorbate by finite differences in our DFT code, 8 runs (209 atoms): 1,753 to 6,643 s each on 16 vCPUs (AMD EPYC, Intel Xeon)."]}